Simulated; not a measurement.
{"formula": "NiB2S4O16", "space_group": "C2/c", "property": "lattice thermal conductivity", "of": {"temperature_K": 600}, "method": {"name": "the phonons' Boltzmann equation by relaxation times, with three-phonon and isotope scattering but none by spins, and wave-like tunnelling between branches, on forces from r²SCAN+U", "program": "The DFT code and phono3py 4.13, with our own scripts for the force constants", "known_error": "In our tests near 300 K, some in PBEsol, crystals that were too anharmonic for this method or had imaginary modes came out at 0.3 to 4 times the measured value."}, "notes": ["The crystal is taken as perfectly ordered, and any mixing of its elements on one kind of site, as in a solid solution, would usually lower the conductivity, and greatly if their masses differ widely.", "The forces are those of the ferromagnetic state that was calculated, at 0 K. Heat that the spins carry is left out, and so is their scattering of phonons. That scattering would lower the lattice's part, above all where the spins are disordered. In our test at 300 K, MnF₂, MnO and MnTe, and NiO and Fe₂O₃ with a U, came out at 0.7 to 1.4 times their measured conductivities, but Cr₂O₃ at 3.4 times.", "An element's sites are numbered in the order in which the structure lists them.", "Wavevectors q are in the reciprocal axes of the conventional cell.", "The remaining notes are on the crystal's structure and ground state.", "In our tests on oxides of divalent Mn or Ni, the gap in r²SCAN with a U was mostly too narrow, by up to 1.8 eV.", "r²SCAN+U can choose the wrong magnetic order, or give one to a crystal that really has none."], "caution": "Some of these results are doubtful; see the notes after them.", "structure": {"cell": {"a": 17.352, "b": 5.306, "c": 14.43, "beta": 125.8}, "sites": [["Ni", "4e", 0, 0.0917, 0.25], ["B", "8f", 0.2317, 0.2249, 0.1249], ["S", "8f", 0.1308, 0.0733, 0.6685], ["S", "8f", 0.1339, 0.4149, 0.9066], ["O", "8f", 0.0753, 0.289, 0.6092], ["O", "8f", 0.0767, 0.3628, 0.3737], ["O", "8f", 0.0852, 0.1767, 0.8709], ["O", "8f", 0.0938, 0.1043, 0.21], ["O", "8f", 0.15, 0.072, 0.0923], ["O", "8f", 0.1956, 0.447, 0.8641], ["O", "8f", 0.2036, 0.4196, 0.0366], ["O", "8f", 0.2333, 0.1431, 0.7693]], "relaxed_in": "r²SCAN+U (U = 2.4 eV on Ni)", "starting_structure": "a calculated one from the Open Quantum Materials Database"}, "values": {"conductivity_W_per_m_K": null}, "ground_state": {"method": "r²SCAN+U", "program": "dft", "energy_above_hull_meV_per_atom": 0, "magnetic_order": "ferromagnetic", "kind_of_order_is_decided_in_this_method": false}, "notes_on_the_results": {"notes": ["The conductivity isn't settled, since the fitted force constants give imaginary phonons, among them one of 13i cm⁻¹ at q = (1/6, 0, −1/4) (in the Brillouin zone of C2/c), with 72% of its kinetic energy on O (27% on O2 and 20% on O3) and 18% on S (12% on S2), so the crystal may be unstable at 0 K in this method, though the error from the fit or the k-points can be as large in a soft mode.", "With the imaginary modes simply left out, phono3py gives 1.2 W/(m K) at 600 K, as a mean over directions, with principal values from 0.96 to 1.5. That is by relaxation times and tunnelling, and without four-phonon scattering. It may be far off, and counts as no value. In our test in DFT, five real crystals with modes of up to 110i cm⁻¹ came out at 0.3 to 1.9 times their measured conductivities.", "In its harmonic spectrum, by frozen waves, a mode at Γ or on the zone's boundary is too soft, beside the calculation's noise, to be sure of its frequency or that it's real.", "The remaining notes are on the crystal's structure and ground state.", "The magnetic order is undecided, since the lowest states are too close to rank with confidence.", "The gap depends on the order: in r²SCAN+U and on the same k-points, another state, with opposed spins and no net moment, has a gap that is 0.12 eV wider."]}, "run_times": {"this_property": ["Drawing of randomly displaced supercells: 10 s on 4 vCPUs (AMD EPYC).", "r²SCAN+U single point, 74 runs (spin-polarised): from 14 s (184 atoms, 1 k-point) to 3.5 min (138 atoms, 2×2×2 k-mesh) on 16 vCPUs, summing to 84 min.", "PBEsol+U single point, 2 runs (46 atoms, spin-polarised): 7 s (20 k-points) and 44 s (108 k-points) on 16 vCPUs.", "PBEsol+U relaxation (46 atoms, 20 k-points, spin-polarised, 8 steps): 59 s on 16 vCPUs (Intel Xeon).", "PBEsol+U single point with band energies, 3 runs (46 atoms, 108 k-points, spin-polarised): from 36 s (bands at 30 k-points) to 1.8 min (bands at 62 k-points) on 16 vCPUs, summing to 3.0 min.", "PBEsol+U DFPT permittivity and Born charges with their ground state (46 atoms, 20 k-points, further k-points of its own for the field's response, spin-polarised): 5.6 min on 16 vCPUs (AMD EPYC).", "phono3py, harmonic phonons, after a fit of force constants to given forces (46 atoms, 90 q-points): 17 min on 16 vCPUs (AMD EPYC).", "phono3py, phonon Boltzmann transport by relaxation times with three-phonon scattering, after a fit of force constants to given forces (46 atoms, 90 q-points): 23 min on 16 vCPUs (AMD EPYC).", "Together these used 36 vCPU-hours."]}}